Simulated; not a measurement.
{"formula": "Hf3SnO8", "space_group": "P2", "property": "electronic permittivity and Born charges", "method": {"name": "HSE06 perturbation theory, with the ions held, on the structure from r²SCAN", "program": "dft", "known_error": "In our tests of HSE06 on 19 crystals without moments, the electronic permittivity was typically 2% from the measured one, and at worst 35% too low."}, "notes": ["Those differ slightly, which adds to the error of any difference between the runs, and can by itself fail a check.", "The indices and the reflectance, at normal incidence, hold well below the gap and above the vibrations, and the polarisability is by Clausius and Mossotti's relation. A single permittivity is a mean over directions, and the single index and the reflectance follow from the mean electronic permittivity. The principal indices are listed lowest first, and the birefringence is their spread.", "Tensors have x along a and y in the plane of a and b, and a Born tensor is that of the atom at its site's listed position, with a row for each direction of the field. An element's sites are numbered in the structure's order.", "The structure's stability wasn't tested in HSE06.", "The values leave out spin–orbit coupling.", "The remaining notes are on the crystal's structure and ground state.", "The gap in r²SCAN is typically 20 to 30% too narrow, by our tests."], "caution": "Some of these results are doubtful; see the notes after them.", "values": {"electronic_permittivity": 4.08, "refractive_index": 2.02, "principal_refractive_indices": [1.989, 2.019, 2.051], "birefringence": 0.062, "reflectance_below_the_gap": 0.114, "electronic_polarisability_Å3_per_formula_unit": 17.6, "electronic_permittivity_tensor": [[4.08, 0, 0.01], [0, 3.96, 0], [0.01, 0, 4.21]], "born_charges_e": [{"site": "Hf1", "mean": 5.22, "tensor": [[5.2, 0, -0.32], [0, 5.02, 0], [-0.19, 0, 5.43]]}, {"site": "Hf2", "mean": 5.29, "tensor": [[5.15, 0, -0.23], [0, 5.02, 0], [-0.18, 0, 5.69]]}, {"site": "Hf3", "mean": 5.27, "tensor": [[5.48, 0, 0.29], [0, 4.98, 0], [0.15, 0, 5.35]]}, {"site": "Sn", "mean": 4.48, "tensor": [[4.45, 0, 0.18], [0, 4.42, 0], [0.13, 0, 4.56]]}, {"site": "O1", "mean": -2.66, "tensor": [[-2.69, 1.0, -0.86], [1.0, -2.48, 0], [-0.85, -0.17, -2.82]]}, {"site": "O2", "mean": -2.44, "tensor": [[-2.34, -0.61, -0.55], [-0.68, -2.35, 0.17], [-0.53, 0.36, -2.63]]}, {"site": "O3", "mean": -2.53, "tensor": [[-2.53, 0.69, 0.88], [0.81, -2.38, -0.09], [0.85, 0.02, -2.68]]}, {"site": "O4", "mean": -2.49, "tensor": [[-2.57, -1.0, 0.58], [-1.0, -2.51, 0.12], [0.58, -0.01, -2.38]]}]}, "structure": {"cell": {"a": 4.882, "b": 5.728, "c": 5.217, "beta": 90.51}, "sites": [["Hf", "1a", 0, 0, 0], ["Hf", "1b", 0, 0.6424, 0.5], ["Hf", "1c", 0.5, 0.4998, 0], ["Sn", "1d", 0.5, 0.1474, 0.5], ["O", "2e", 0.2208, 0.7115, 0.83], ["O", "2e", 0.231, 0.9239, 0.329], ["O", "2e", 0.2729, 0.4225, 0.3251], ["O", "2e", 0.2752, 0.2105, 0.8249]], "relaxed_in": "r²SCAN", "starting_structure": "a calculated one from the Materials Project"}, "ground_state": {"method": "r²SCAN", "program": "dft", "energy_above_hull_meV_per_atom": 34, "magnetic_order": "none"}, "notes_on_the_results": {"notes": ["The field's k-mesh was a little too coarse. So HSE06's response is corrected by two thirds of the change that r²SCAN shows from that mesh to a converged one, since HSE06's electronic permittivity changed by about that share in our tests. Uncorrected, the mean electronic permittivity is 4.07."]}, "run_times": {"this_property": ["HSE06 single point (12 atoms, 3×3×3 k-mesh): 17 s on 16 vCPUs (AMD EPYC).", "HSE06 DFPT permittivity and Born charges with their ground state (12 atoms, 3×3×3 k-mesh): 4.9 min on 16 vCPUs (AMD EPYC).", "r²SCAN DFPT permittivity and Born charges with their ground state (12 atoms, 3×3×3 k-mesh): 1.7 min on 4 vCPUs (AMD EPYC).", "r²SCAN DFPT permittivity and Born charges with their ground state (12 atoms, 72 k-points, further k-points of its own for the field's response): 1.8 min on 4 vCPUs (AMD EPYC 7R43).", "Together these used 97 vCPU-minutes."]}}